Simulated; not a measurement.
{"formula": "Cs2NaAsF6", "space_group": "Fm-3m", "property": "effective masses", "method": {"name": "r²SCAN without spin–orbit coupling or phonons, as the bare bands' conductivity masses, averaged over each edge's carriers at 300 K", "program": "The DFT code and BoltzTraP2 26.3.1", "known_error": "We have no test on bands as narrow as its holes', whose masses depend strongly on the functional, and whose real carriers often hop as small polarons, while in our tests the electrons' masses of 12 semiconductors were 8% off HSE06's."}, "notes": ["The distance to the next band is the least at one k-point, among the states within 0.1 eV of the edge.", "The remaining notes are on the crystal's structure and ground state.", "The gap of a halide in r²SCAN is typically 25 to 35% too narrow, by our tests."], "caution": "Some of these results are doubtful; see the notes after them.", "structure": {"cell": {"a": 8.87}, "sites": [["Cs", "8c", 0.25, 0.25, 0.25], ["Na", "4a", 0, 0, 0], ["As", "4b", 0.5, 0.5, 0.5], ["F", "24e", 0.2662, 0, 0]], "relaxed_in": "r²SCAN", "starting_structure": "a calculated one from the Materials Project"}, "values": {"electron_mass_mₑ": 2.1, "electron_density_of_states_mass_mₑ": 9.4, "effective_density_of_conduction_states_at_300_K_per_cm3": 7.2e+20, "conduction_bottom_at": "L", "distance_to_the_next_conduction_band_eV": 0.0, "hole_mass_mₑ": 6.5, "hole_density_of_states_mass_mₑ": 18, "effective_density_of_valence_states_at_300_K_per_cm3": 1.8e+21, "valence_top_at": "W", "distance_to_the_next_valence_band_eV": 2.43}, "ground_state": {"method": "r²SCAN", "program": "dft", "energy_above_hull_meV_per_atom": 52, "magnetic_order": "none"}, "notes_on_the_results": {"notes": ["With spin–orbit coupling the conduction bottom is at Γ, so the electrons' masses may differ from these."]}, "run_times": {"this_property": ["r²SCAN single point with band energies, 4 runs (10 atoms, 4×4×4 k-mesh): from 5 s (bands at 20 k-points) to 16 s (bands at 124 k-points) on 4 vCPUs (AMD EPYC), summing to 39 s.", "r²SCAN single point with band energies, 2 runs (10 atoms, 4×4×4 k-mesh, bands at 320 k-points): 7 to 8 s each on 16 vCPUs (AMD EPYC).", "BoltzTraP2, band interpolation and Boltzmann transport (10 atoms, 4 bands, 199 irreducible k-points): 6 s on 4 vCPUs (Intel Xeon).", "Together these used 7.0 vCPU-minutes."]}}